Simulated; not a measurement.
{"series": "Molecular crystals with Si bonded to O, and no metal", "what_changes": "the molecule", "about": "These values are gathered from the members' own records, and the series may have further members that aren't given here. A pair of members is compared in the methods that have both. The methods disagree on it if two put it in opposite orders, each by more than any stated margin, and it's otherwise too close to tell if one is within that margin. Signs are counted likewise. A percentage is null where the mean size is within the margin. Agreement between methods doesn't show that they're right.", "quantities": [{"quantity": "the static energy of sublimation, in kJ/mol", "methods_and_checks": ["Plane-wave PAW DFT in VASP 6.6.1, at 520 eV, without spin–orbit coupling. rev-vdW-DF2 relaxed the crystal, with its cell and in its starting symmetry unless a mode at Γ proved clearly unstable, and the free molecule. r²SCAN-D4, r²SCAN+rVV10 and, in all but the dearest crystals, PBE0-D4 are single points on those structures. The compound is taken to stay this crystal and to evaporate whole: melting, other crystal forms, the loss of a ligand and decomposition weren't calculated, so a value doesn't show that it can be sublimed. In a check against measurements, rev-vdW-DF2 met our marks for enthalpies and temperatures, but missed our mark for changes between like compounds. They're mostly halides, carbonyls, cyclopentadienyls and β-diketonates, with no amide or alkoxide. Some vibrations, single points and gases' shapes were redone after its first scores. On 69 measured crystals the enthalpy's mean error was 13% in rev-vdW-DF2, 13% in r²SCAN-D4, 19% in r²SCAN+rVV10 and 11% in PBE0-D4, with biases of +8%, +3%, +17% and +3%. Part of that is the measurements', as two of one compound differ by 13% on average, in the 39 that have several. In rev-vdW-DF2 the change between 92 like pairs was off by 14 kJ/mol (81% of its mean size), with the right sign in 40 of the 53 changes of 10 kJ/mol or more. On 29, the kelvins at which a measured pressure is reached were off by 8%, 12%, 8% and 12%, in that order of methods, and the pressures by a mean 1.0, 1.6, 1.0 and 1.7 powers of ten. For the 16 metal-organics, hypothetical packings included, log10 of the calculated pressure over the measured one averaged +1.2, +1.9, +0.1 and +2.4, and 9 M(acac)3's entropies of sublimation were 12 to 20% too high, which r²SCAN+rVV10's high enthalpies offset. Hypothetical packings were off by 24% in 25 enthalpies and 15% in 6 temperatures, in rev-vdW-DF2. The worst temperature, ZrBr4's, was off by -44%."], "members": [{"member": "C8H12O8Si (CC(=O)O[Si](OC(C)=O)(OC(C)=O)OC(C)=O) in P-42_1c, COD 2201557", "rev-vdW-DF2": 130.6, "r²SCAN-D4": 123.8, "r²SCAN+rVV10": 137.4, "PBE0-D4": 120.8}, {"member": "C12H28O4Si (CC(C)O[Si](OC(C)C)(OC(C)C)OC(C)C) in I4_1/a, COD 4116968", "rev-vdW-DF2": 107.9, "r²SCAN-D4": 95.6, "r²SCAN+rVV10": 110.1, "PBE0-D4": 90.9}, {"member": "C8H24N4O4Si (CN(C)O[Si](ON(C)C)(ON(C)C)ON(C)C) in P2_1/c, COD 4116967", "rev-vdW-DF2": 110.3, "r²SCAN-D4": 102.0, "r²SCAN+rVV10": 117.8, "PBE0-D4": 92.1}], "agreement": {"margin": 2.0, "all methods": {"on_each_member's_sign": {"agree": 3, "disagree": 0}, "on_each_pair's_order": {"agree": 2, "disagree": 0, "too_close_to_tell": 1}}, "r²SCAN-D4 against rev-vdW-DF2": {"on_each_member's_sign": {"agree": 3, "disagree": 0}, "on_each_pair's_order": {"agree": 3, "disagree": 0}, "mean_difference": -9.13, "mean_absolute_difference_as_percent_of_the_mean_size": 7.9, "mean_absolute_difference_in_changes_between_members_as_percent_of_their_mean_size": 24.2}, "r²SCAN+rVV10 against rev-vdW-DF2": {"on_each_member's_sign": {"agree": 3, "disagree": 0}, "on_each_pair's_order": {"agree": 3, "disagree": 0}, "mean_difference": 5.5, "mean_absolute_difference_as_percent_of_the_mean_size": 4.7, "mean_absolute_difference_in_changes_between_members_as_percent_of_their_mean_size": 23.3}, "PBE0-D4 against rev-vdW-DF2": {"on_each_member's_sign": {"agree": 3, "disagree": 0}, "on_each_pair's_order": {"agree": 2, "disagree": 0, "too_close_to_tell": 1}, "mean_difference": -15.0, "mean_absolute_difference_as_percent_of_the_mean_size": 12.9, "mean_absolute_difference_in_changes_between_members_as_percent_of_their_mean_size": 37.0}}}, {"quantity": "the temperature at which the crystal's vapour pressure is 133 Pa, in K", "methods_and_checks": ["Plane-wave PAW DFT in VASP 6.6.1, at 520 eV, without spin–orbit coupling. rev-vdW-DF2 relaxed the crystal, with its cell and in its starting symmetry unless a mode at Γ proved clearly unstable, and the free molecule. r²SCAN-D4, r²SCAN+rVV10 and, in all but the dearest crystals, PBE0-D4 are single points on those structures. The compound is taken to stay this crystal and to evaporate whole: melting, other crystal forms, the loss of a ligand and decomposition weren't calculated, so a value doesn't show that it can be sublimed. Every method shares rev-vdW-DF2's harmonic vibrations. The crystal has no thermal expansion or disorder, which overstates the entropy of sublimation and the pressure. The gas is ideal, with one conformer and any mirror image. Above its melting point the real pressure is the liquid's, which is lower. In a check against measurements, rev-vdW-DF2 met our marks for enthalpies and temperatures, but missed our mark for changes between like compounds. They're mostly halides, carbonyls, cyclopentadienyls and β-diketonates, with no amide or alkoxide. Some vibrations, single points and gases' shapes were redone after its first scores. On 69 measured crystals the enthalpy's mean error was 13% in rev-vdW-DF2, 13% in r²SCAN-D4, 19% in r²SCAN+rVV10 and 11% in PBE0-D4, with biases of +8%, +3%, +17% and +3%. Part of that is the measurements', as two of one compound differ by 13% on average, in the 39 that have several. In rev-vdW-DF2 the change between 92 like pairs was off by 14 kJ/mol (81% of its mean size), with the right sign in 40 of the 53 changes of 10 kJ/mol or more. On 29, the kelvins at which a measured pressure is reached were off by 8%, 12%, 8% and 12%, in that order of methods, and the pressures by a mean 1.0, 1.6, 1.0 and 1.7 powers of ten. For the 16 metal-organics, hypothetical packings included, log10 of the calculated pressure over the measured one averaged +1.2, +1.9, +0.1 and +2.4, and 9 M(acac)3's entropies of sublimation were 12 to 20% too high, which r²SCAN+rVV10's high enthalpies offset. Hypothetical packings were off by 24% in 25 enthalpies and 15% in 6 temperatures, in rev-vdW-DF2. The worst temperature, ZrBr4's, was off by -44%."], "members": [{"member": "C8H12O8Si (CC(=O)O[Si](OC(C)=O)(OC(C)=O)OC(C)=O) in P-42_1c, COD 2201557", "rev-vdW-DF2": 395.0, "r²SCAN-D4": 374.0, "r²SCAN+rVV10": 417.0, "PBE0-D4": 364.0}, {"member": "C12H28O4Si (CC(C)O[Si](OC(C)C)(OC(C)C)OC(C)C) in I4_1/a, COD 4116968", "rev-vdW-DF2": 320.0, "r²SCAN-D4": 283.0, "r²SCAN+rVV10": 327.0, "PBE0-D4": 268.0}], "agreement": {"margin": 5.0, "all methods": {"on_each_member's_sign": {"agree": 2, "disagree": 0}, "on_each_pair's_order": {"agree": 1, "disagree": 0}}, "r²SCAN-D4 against rev-vdW-DF2": {"on_each_member's_sign": {"agree": 2, "disagree": 0}, "on_each_pair's_order": {"agree": 1, "disagree": 0}, "mean_difference": -29.0, "mean_absolute_difference_as_percent_of_the_mean_size": 8.1, "mean_absolute_difference_in_changes_between_members_as_percent_of_their_mean_size": 21.3}, "r²SCAN+rVV10 against rev-vdW-DF2": {"on_each_member's_sign": {"agree": 2, "disagree": 0}, "on_each_pair's_order": {"agree": 1, "disagree": 0}, "mean_difference": 14.5, "mean_absolute_difference_as_percent_of_the_mean_size": 4.1, "mean_absolute_difference_in_changes_between_members_as_percent_of_their_mean_size": 20.0}, "PBE0-D4 against rev-vdW-DF2": {"on_each_member's_sign": {"agree": 2, "disagree": 0}, "on_each_pair's_order": {"agree": 1, "disagree": 0}, "mean_difference": -41.5, "mean_absolute_difference_as_percent_of_the_mean_size": 11.6, "mean_absolute_difference_in_changes_between_members_as_percent_of_their_mean_size": 28.0}}}]}